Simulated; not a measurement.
{"formula": "Am2TaVO6", "space_group": "P2_1/c", "property": "Bader charges", "method": {"name": "r²SCAN+U (U = 1 eV on V), with Bader's analysis of the density", "program": "our DFT code", "known_error": "In our tests on over 100 crystals, our DFT code's and VASP's mean charges of an element differed by 0.01 e in the median, and by about 0.3 e at most, in perchlorates, where our DFT code's match a calculation with all the electrons."}, "notes": ["A Bader charge is not an oxidation state: in a salt it's usually smaller, and in an alloy it also counts how the atoms share the space.", "Our own script averages the atoms' charges, and gives any maximum of the density on a bond between two like atoms of a non-metal or metalloid to those atoms.", "Electrons between the atoms, as in an electride, count as an atom's unless the density has a maximum there.", "The values leave out spin–orbit coupling.", "The remaining notes are on the crystal's structure and ground state.", "Nearly all the compounds of Am from which the hull is built are copies of like elements' compounds, so a missing competing phase is likelier than usual.", "A partly filled 5f shell has several states in r²SCAN, and a calculation can end in one that is up to 0.1 eV per atom above the lowest, with another gap and another ranking of the magnetic orders. An order of the 5f electrons can distort a crystal far more here than it really does: in our tests it strained a cubic one by 3.5%. In our tests against measurement, r²SCAN bound trivalent americium too weakly, by about 0.8 eV for each Am atom, and tetravalent by 0.4. So it can make americium divalent where it really isn't.", "The ground state's moments on americium are the spins alone, without the orbital moments that spin–orbit coupling brings. In trivalent americium, the usual kind, the orbital moment cancels the spin, so americium may really have no moment.", "r²SCAN puts the filled 5f levels of americium too high and the empty ones too low, which can close a gap, and then makes its magnetic order unreliable.", "r²SCAN+U can choose the wrong magnetic order, or give one to a crystal that really has none."], "caution": "The crystal's structure or ground state is in some doubt; see the notes after the results.", "structure": {"cell": {"a": 5.578, "b": 5.714, "c": 9.699, "beta": 124.8}, "sites": [["Am", "4e", 0.2601, 0.0476, 0.7513], ["Ta", "2a", 0, 0, 0], ["V", "2d", 0.5, 0, 0.5], ["O", "4e", 0.1586, 0.0244, 0.2427], ["O", "4e", 0.2384, 0.7125, 0.0451], ["O", "4e", 0.3307, 0.1951, 0.0402]], "relaxed_in": "r²SCAN+U (U = 1 eV on V)", "starting_structure": "a guess, made by putting other elements into another crystal's structure, with its cell estimated from like compounds, by learned potentials and a fit to DFT's volumes"}, "values": {"mean_charges_e": {"Am": 1.85, "Ta": 2.9, "V": 1.58, "O": -1.36}, "mean_basin_volumes_Å3": {"Am": 18.0, "Ta": 8.9, "V": 9.3, "O": 12.1}}, "ground_state": {"method": "r²SCAN+U", "program": "our DFT code", "energy_above_hull_meV_per_atom": 0, "magnetic_order": "ferrimagnetic"}, "notes_on_the_results": {"notes": ["The remaining notes are on the crystal's structure and ground state.", "The crystal's relaxation began in space group I4/m with 10 atoms in the primitive cell, and didn't keep that symmetry.", "The lowest calculated mixture of competing phases rests on the fitted energy of V, with which that metal's compounds are usually off by 0.1 eV for each of its atoms, and seldom by over 0.3. Alloys and other metal-rich compounds of V are left out in r²SCAN+U, and one of them might lower the mixture.", "Against the structure on which the magnetic orders were first compared, the lowest one's relaxation strains the crystal by up to 1.6% and shifts atoms by up to 0.52 Å.", "The crystal comes out as a metal with its U, which suits insulators: a U favours moments, and an order of charges or orbitals that would open a gap can be missed."]}, "run_times": {"this_property": ["Our DFT code, r²SCAN+U single point with Bader charges (20 atoms, 500 k-points, spin-polarised): 81 s on 16 vCPUs (AMD EPYC)."]}}